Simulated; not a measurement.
{"formula": "CrNbF6", "space_group": "I4/mmm", "property": "electric field gradients and quadrupole couplings", "method": {"name": "r²SCAN+U (U = 1 eV on Cr)", "program": "dft", "known_error": "In our tests on 74 crystals, none a known magnet or with a U, 83 quadrupole couplings lay typically 10% from the measured ones, but small ones can be far off, and in four salts with nearly degenerate d orbitals Fe's Mössbauer splittings were mostly 1.6 to 3 times too large."}, "notes": ["The gradients are for atoms at rest. Vzz is the tensor's principal value of largest size. A coupling is the size of eQVzz/h, for the isotope's tabulated quadrupole moment Q (Stone, IAEA, INDC(NDS)-0833, 2021). A site's number counts its element's sites in the structure's order.", "The gradients are those of the magnetic state, whose order, uneven filling of the orbitals or slight distortion can give a site a gradient or an asymmetry that the structure's symmetry forbids. Where it makes a site's atoms differ, the largest is given. An NQR line leaves out the hyperfine field of that order, which would split it.", "The remaining notes are on the crystal's structure and ground state.", "A real form can lie above another if it is made at high pressure or temperature. DFT can also misrank two forms, as r²SCAN puts rutile above anatase, and hcp Co above bcc.", "r²SCAN+U can choose the wrong magnetic order, or give one to a crystal that really has none."], "caution": "The crystal's structure or ground state is in some doubt; see the notes after the results.", "structure": {"cell": {"a": 5.659, "c": 8.59}, "sites": [["Cr", "2a", 0, 0, 0], ["Nb", "2b", 0, 0, 0.5], ["F", "4e", 0, 0, 0.2774], ["F", "8h", 0.2474, 0.2474, 0]], "relaxed_in": "r²SCAN+U (U = 1 eV on Cr)", "starting_structure": "a calculated one from the Materials Project"}, "values": {"sites": {"Cr": {"Vzz_1e21_V_per_m2": -5.64, "asymmetry": 0.0, "isotope": "53Cr", "quadrupole_coupling_size_MHz": 20.5, "highest_NQR_line_MHz": 10.2}, "Nb": {"Vzz_1e21_V_per_m2": 4.89, "asymmetry": 0.0, "Vzz_axis": "along c (towards a neighbouring F)", "isotope": "93Nb", "quadrupole_coupling_size_MHz": 37.9, "highest_NQR_line_MHz": 6.31}, "F1": {"Vzz_1e21_V_per_m2": 4.31, "asymmetry": 0.0}, "F2": {"Vzz_1e21_V_per_m2": 10.5, "asymmetry": 0.37}}}, "ground_state": {"method": "r²SCAN+U", "program": "dft", "energy_above_hull_meV_per_atom": 41, "magnetic_order": "antiferromagnetic"}, "notes_on_the_results": {"notes": ["By Löwdin's projections, Nb's d orbitals hold 2.87 electrons, and dxy + dx²−y² − (dxz + dyz)/2 − dz² is +0.64, with z along the axis of Vzz. These counts move charge from anions to cations, so they compare only between sites with like neighbours, and to about 0.03 electron. A positive imbalance makes Vzz more positive, but uneven p orbitals, which aren't counted, often outweigh it.", "The remaining notes are on the crystal's structure and ground state.", "Another structure of this formula, one built by analogy with a form of NbVF₆, in space group P-1, lies 9 meV per atom below the crystal.", "The electrons with a U may settle in several states, and this is the lowest that a search found in this cell.", "The crystal has moments on Nb, which has no U, and in our tests on such compounds the gap in r²SCAN+U was typically a third of HSE06's."]}, "run_times": {"this_property": ["r²SCAN+U single point with electric field gradients (16 atoms, 150 k-points, spin-polarised): 25 s on 4 vCPUs (AMD EPYC).", "r²SCAN+U single point (16 atoms, 150 k-points, spin-polarised): 24 s on 4 vCPUs (AMD EPYC).", "Together these used 3.3 vCPU-minutes."]}}